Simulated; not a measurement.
{"formula": "RbS2AtO8", "space_group": "C2/m", "property": "electric field gradients and quadrupole couplings", "method": {"name": "r²SCAN", "program": "dft", "known_error": "In our tests on 74 crystals, 83 quadrupole couplings of various elements lay typically 10% from the measured ones, and within 25% four times in five, though small ones can be far off."}, "notes": ["The gradients are for atoms at rest. Vzz is the tensor's principal value of largest size. A coupling is the size of eQVzz/h, for the isotope's tabulated quadrupole moment Q (Stone, IAEA, INDC(NDS)-0833, 2021). A site's number counts its element's sites in the structure's order.", "Spin–orbit coupling is left out, which can move the gradients at and beside At. In our tests it moved some heavy elements' by next to nothing, and Bi's in Bi₂Se₃ by over half.", "We haven't compared a gradient at At with measurement, so the known error doesn't cover it.", "The remaining notes are on the crystal's structure and ground state.", "Nearly all the compounds of At from which the hull is built are copies of like elements' compounds, so a missing competing phase is likelier than usual.", "Spin–orbit coupling, left out unless a result names it, is strong in At. In our r²SCAN tests it raised four astatides' formation energies by 0.2 eV per At atom, lowered KAtF₄'s by as much, and narrowed the astatides' gaps by up to 0.9 eV.", "The gap in r²SCAN is typically 20 to 30% too narrow, by our tests."], "structure": {"cell": {"a": 10.663, "b": 5.294, "c": 8.828, "beta": 120.48}, "sites": [["Rb", "2a", 0, 0, 0], ["S", "4i", 0.4078, 0, 0.2316], ["At", "2c", 0, 0, 0.5], ["O", "4i", 0.2974, 0, 0.2801], ["O", "4i", 0.3612, 0, 0.0471], ["O", "8j", 0.0102, 0.2728, 0.3162]], "relaxed_in": "r²SCAN", "starting_structure": "a guess, made by putting other elements into another crystal's structure, with its cell estimated from like compounds, by learned potentials and a fit to DFT's volumes"}, "values": {"sites": {"Rb": {"Vzz_1e21_V_per_m2": -3.69, "asymmetry": 0.36, "Vzz_axis": "towards a neighbouring O", "isotope": "87Rb", "quadrupole_coupling_size_MHz": 11.9, "highest_NQR_line_MHz": 6.08}, "S": {"Vzz_1e21_V_per_m2": -5.42, "asymmetry": 0.43, "isotope": "33S", "quadrupole_coupling_size_MHz": 9.1, "highest_NQR_line_MHz": 4.69}, "At": {"Vzz_1e21_V_per_m2": -489, "asymmetry": 0.06}, "O1": {"Vzz_1e21_V_per_m2": 12.2, "asymmetry": 0.05, "isotope": "17O", "quadrupole_coupling_size_MHz": 7.56, "highest_NQR_line_MHz": 2.27}, "O2": {"Vzz_1e21_V_per_m2": 12.5, "asymmetry": 0.03, "isotope": "17O", "quadrupole_coupling_size_MHz": 7.74, "highest_NQR_line_MHz": 2.32}, "O3": {"Vzz_1e21_V_per_m2": 14.6, "asymmetry": 0.54, "isotope": "17O", "quadrupole_coupling_size_MHz": 9.04, "highest_NQR_line_MHz": 2.58}}}, "ground_state": {"method": "r²SCAN", "program": "dft", "energy_above_hull_meV_per_atom": 0, "magnetic_order": "none"}, "run_times": {"this_property": ["r²SCAN single point with electric field gradients (12 atoms, 192 k-points): 13 s on 4 vCPUs (AMD EPYC)."]}}